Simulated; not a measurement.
{"formula": "Cu3AsS4", "space_group": "Pmn2_1", "property": "Seebeck coefficient against doping and temperature", "of": {"carriers": "electrons"}, "method": {"name": "Boltzmann equation at a constant relaxation time, on r²SCAN's bands with spin–orbit coupling", "program": "The DFT code and BoltzTraP2 26.3.1", "known_error": "In our tests on 18 doped crystals with gaps under 1 eV in r²SCAN, it missed 76 measured coefficients by 24 μV/K in the median, and nine in ten by under 100."}, "notes": ["BoltzTraP2 interpolated the bands from 124 k-points that symmetry leaves distinct, and misses further points near the edges by about 2 meV.", "The undoped values hang on the gap, and the coefficient above all on the assumption that electrons and holes have the same relaxation time.", "Each mass is that of one parabolic band with as many electrons and the same conductivity or Seebeck coefficient. Those are of the electrons alone, and count the undoped crystal's own among them.", "The values without an axis are for grains of all orientations side by side.", "While one sign of carrier conducts, the coefficient depends on how the relaxation time changes with energy, and not on its length. The second set of values has scattering in proportion to the density of states, which in doped crystals missed measurements by more, nearly always falling short, and sometimes had the wrong sign.", "Doping only moves the Fermi level in the static crystal's bands, which is crude at 10²¹ per cm³. Phonon drag and polarons are left out, and whether the crystal can be so doped or so heated isn't calculated.", "The remaining notes are on the crystal's structure and ground state.", "r²SCAN puts Cu's and Ag's filled d levels too high, so such a compound's gap is typically 0.6 to 1.1 eV too narrow, and can close."], "caution": "Some of these results are doubtful; see the notes after them.", "structure": {"cell": {"a": 7.373, "b": 6.407, "c": 6.127}, "sites": [["Cu", "2a", 0, 0.1595, 0], ["Cu", "4b", 0.2494, 0.3285, 0.5047], ["As", "2a", 0, 0.83, 0.498], ["S", "2a", 0, 0.1575, 0.3719], ["S", "2a", 0, 0.8268, 0.8646], ["S", "4b", 0.2489, 0.6626, 0.3747]], "relaxed_in": "r²SCAN", "starting_structure": "a measured one from the Crystallography Open Database"}, "values": {"net_doping_per_cm3": [1e+18, 1e+19, 1e+20, 1e+21], "seebeck_coefficient_microvolt_per_K": {"300 K": [-262, -179, -121, -58], "600 K": [-112, -201, -216, -101], "900 K": [-34, -56, -183, -128]}, "seebeck_coefficient_with_scattering_by_density_of_states_microvolt_per_K": {"300 K": [-141, -1, 56, -6], "600 K": [-133, -106, 10, 24], "900 K": [-90, -87, -50, 31]}, "seebeck_coefficient_by_axis_microvolt_per_K": {"a": {"300 K": [-272, -198, -138, -70], "600 K": [-169, -249, -243, -117], "900 K": [-121, -140, -233, -144]}, "b": {"300 K": [-250, -157, -93, -26], "600 K": [-63, -148, -165, -58], "900 K": [46, 27, -107, -84]}, "c": {"300 K": [-262, -176, -118, -49], "600 K": [-67, -169, -205, -84], "900 K": [45, 22, -136, -111]}}, "conductivity_over_relaxation_time_1e18_per_ohm_m_s": {"300 K": [0.16, 0.96, 5.0, 25], "600 K": [0.7, 0.87, 3.7, 22], "900 K": [2.5, 2.6, 3.7, 19]}, "conductivity_over_relaxation_time_by_axis_1e18_per_ohm_m_s": {"a": {"300 K": [0.19, 1.2, 7.1, 46], "600 K": [0.96, 1.2, 5.8, 41], "900 K": [3.6, 3.8, 5.9, 36]}, "b": {"300 K": [0.16, 0.91, 3.9, 11], "600 K": [0.55, 0.67, 2.5, 9.4], "900 K": [1.7, 1.7, 2.1, 7.7]}, "c": {"300 K": [0.14, 0.79, 4.0, 20], "600 K": [0.59, 0.72, 2.9, 16], "900 K": [2.3, 2.3, 2.9, 13]}}, "undoped_seebeck_coefficient_microvolt_per_K": {"300 K": -227, "600 K": -99, "900 K": -31}, "undoped_seebeck_coefficient_with_scattering_by_density_of_states_microvolt_per_K": {"300 K": -243, "600 K": -135, "900 K": -90}, "undoped_seebeck_coefficient_by_axis_microvolt_per_K": {"a": {"300 K": -207, "600 K": -156, "900 K": -118}, "b": {"300 K": -243, "600 K": -50, "900 K": 49}, "c": {"300 K": -236, "600 K": -52, "900 K": 48}}, "undoped_conductivity_over_relaxation_time_1e18_per_ohm_m_s": {"300 K": 0.052, "600 K": 0.69, "900 K": 2.5}, "undoped_conductivity_over_relaxation_time_by_axis_1e18_per_ohm_m_s": {"a": {"300 K": 0.063, "600 K": 0.94, "900 K": 3.6}, "b": {"300 K": 0.051, "600 K": 0.55, "900 K": 1.7}, "c": {"300 K": 0.043, "600 K": 0.59, "900 K": 2.3}}, "undoped_carriers_of_each_sign_per_cm3": {"300 K": 2.7e+17, "600 K": 9.8e+18, "900 K": 5.2e+19}, "fermi_level_above_the_conduction_band_bottom_eV": {"300 K": [0.0, 0.07, 0.16, 0.29], "600 K": [-0.03, 0.0, 0.1, 0.27], "900 K": [-0.03, -0.02, 0.04, 0.24]}, "conductivity_mass_in_electron_masses": {"300 K": [0.19, 0.29, 0.56, 1.1], "600 K": [0.59, 0.61, 0.77, 1.3], "900 K": [1.0, 1.0, 1.1, 1.5]}, "seebeck_mass_in_electron_masses": {"300 K": [0.18, 0.37, 0.98, 2.0], "600 K": [0.86, 0.9, 1.2, 1.8], "900 K": [1.4, 1.4, 1.5, 1.7]}, "highest_power_factor_over_relaxation_time_1e10_W_per_m_K2_s": {"300 K": 10, "600 K": 25, "900 K": 32}, "doping_at_that_power_factor_per_cm3": {"300 K": 5e+20, "600 K": 5e+20, "900 K": 7e+20}, "seebeck_coefficient_at_that_power_factor_microvolt_per_K": {"300 K": -80, "600 K": -134, "900 K": -152}, "with_a_coefficient_of_at_least_100_microvolt_per_K": {"highest_power_factor_over_relaxation_time_1e10_W_per_m_K2_s": {"300 K": 8.8}, "doping_at_that_power_factor_per_cm3": {"300 K": 2e+20}, "seebeck_coefficient_at_that_power_factor_microvolt_per_K": {"300 K": -100}}, "gap_of_these_bands_eV": 0.16}, "ground_state": {"method": "r²SCAN", "program": "dft", "energy_above_hull_meV_per_atom": 24, "magnetic_order": "none"}, "notes_on_the_results": {"notes": ["The undoped crystal's own electrons and holes change the coefficient by 10 μV/K or more up to 10¹⁸ per cm³ at 300 K, up to 10¹⁹ at 600 K and up to 10²⁰ at 900 K, and the second set's often at heavier doping and lower temperature too. Those values hang on the gap, and on giving electrons and holes the same relaxation time. r²SCAN usually makes a gap too narrow. HSE06 gives these bands a gap of 0.94 eV.", "The bands have a gap of 0.16 eV, against a gap of 0.16 eV without spin–orbit coupling.", "Within 0.3 eV of their bottom, the conduction bands have minima at Γ (one valley), at a point near k = (0, 0, 0.35) (2 valleys, 0.11 eV higher), at the zone-boundary point k = (0, 0, 0.5) (one valley, with one spin, 0.21 eV higher), at a point near k = (0, 0.5, 0.25) (2 valleys, with one spin, 0.23 eV higher) and further off at other points. Here k is in the reciprocal axes of the conventional cell. Valleys with a barrier of under 15 meV between them count as one. Where the coupling parts the spins, a valley that is named for a point may lie beside it.", "The highest power factor is sought among the dopings of 10¹⁷ to 10²¹ per cm³ that give the coefficient the carriers' own sign, and leave the Fermi level within 0.5 eV of the gap. At 300 K its coefficient is under 100 μV/K in size, so the carriers' own conduction of heat would leave a poor thermoelectric."]}, "run_times": {"this_property": ["r²SCAN+SOC single point with band energies, 4 runs (16 atoms, 72 k-points): from 34 s (bands at 5 k-points) to 93 s (bands at 91 k-points) on 16 vCPUs, summing to 3.9 min.", "BoltzTraP2, band interpolation and Boltzmann transport (16 atoms, 18 bands, 124 irreducible k-points): 14 s on 4 vCPUs (Intel Xeon).", "BoltzTraP2, band interpolation and search for valleys (16 atoms, 18 bands, 124 irreducible k-points): 10 s on 4 vCPUs (Intel Xeon).", "Together these used 65 vCPU-minutes."]}}